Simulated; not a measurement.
{"film": "amorphous In–Ga–Zn oxide (In:Ga:Zn = 3:1:1)", "defect": "one H in an oxygen vacancy", "series": "Single H atoms in oxygen vacancies in amorphous In–Ga–Zn oxide (In:Ga:Zn = 3:1:1), from site to site", "method": "Plane-wave PAW DFT in our DFT code, at the one k-point (¼, ¼, ¼) and at the film's own fixed lattice. r²SCAN found the structures, with the middle of a smooth cutoff at 330 eV in the searches and then at 540 eV. HSE06, DD-PBE0 and HISS are single points at those structures, at 510 eV. DD-PBE0 has 1/ε∞ = 0.26 of exact exchange, by the film's calculated ε∞, and HISS is a double range-separated hybrid. An even number of electrons was relaxed without spin, and then tested for a lower magnetic state in r²SCAN, but in the hybrids only at saddles with a narrow gap. \"HSE06, relaxed\" is no single point, but has each structure converged again in HSE06. At each charge DFT relaxed starting structures about the site, and for a full shell that stayed there a learned potential proposed more. The lowest form at the site was taken, which needn't be the lowest in the cell. Where hops were searched, it then settled, step by step, into any lower minimum that it reaches with its electrons kept, either over less than 0.2 eV or, if that minimum is no hop away, by a way no higher than its lowest hop. Values are for the settled form unless they say otherwise. Only forms with the H on metal were searched, and a hydroxyl beside trapped electrons may lie lower. Further electrons count as the defect's if a metal within 4.2 Å of the H has a good share of them, so their trap may be a new bond beside it. Some starts at −1 moved metals or an O by 1 to 3 Å to make room for one, and how fast such a form arises is unknown. The learned potential followed up only the first round of those starts, and only where that gave a new or lower form. A formation energy has the Fermi level at the conduction edge, counts O from ½O₂ and H from ½H₂ at rest, and has Kumagai and Oba's correction for a charge's images. A level (q/q′) is the Fermi level at which those charges tie. Levels are counted from the same method's conduction edge in the perfect cell, with its atoms at rest, so a negative one is in the gap and a positive one in the band. That edge is at Γ, from a 2×2×2 mesh. Electrons that spread over more than a quarter of the atoms are the band's, and give no value. Atoms' shares and charges, lengths and harmonic wavenumbers are r²SCAN's. A free energy adds the ideal gas and three modes for each atom that comes or goes, and no other change in the film's vibrations or edges. To see whether the glass itself had relaxed, each full shell's form was undone, with any missing O put back in the best of up to 25 holes. A form one hop away wasn't, and may include such a gain. It's the end of one of the lowest few hops, and others may end lower. In, Ga and Zn count as bonded to O within 2.65, 2.35 and 2.5 Å, and to H within 2.45, 2.2 and 2.25. A bond to O is broken or made if it passes that by 0.15 Å on both sides. Coordinates are in Å from the O, the vacant site, the H or the middle of two H.", "film's_making": "The film is modelled by 8 cubic, periodic and stoichiometric cells of 168 atoms, with no surface and no hydrogen of their own. A learned potential cooled each from a melt, at 10 K/ps from 1,900 to 700 K, at no pressure. r²SCAN relaxed the cells to zero pressure, though a cube keeps a shear stress of about 1 GPa, and aged them: it put a vacancy (neutral, and +2) or a proton at each O, or a hydride beside each metal atom, relaxed, undid that and relaxed again, and kept any form that was over 0.04 eV lower with no O–O or metal–metal bond. A wider search can still find lower ones. A sputtered or ALD film isn't made so, and its structure may differ.", "known_errors": "At 34 sites r²SCAN's search was repeated with twice the effort and another seed. Of their 60 forms, 49 kept their energy within 0.05 eV. Seven came out lower, by up to 0.4 eV (about 30% of r²SCAN's gap), and four higher, by up to 0.75. Forms in five compositions were relaxed again in cells eight times as large, in r²SCAN at the lower cutoff and with no new search. Some bare vacancies then gave their electrons to the band, and fell by 0.4 to 1.5 eV (30% of r²SCAN's gap or more), so the small cell can hold forms that a film wouldn't. They were all three neutral ones whose filled level lay within 0.3 eV of the conduction edge, three of 13 from there to 0.7, and seven of nine at +1 within 0.6, but none of 13 deeper forms. With electrons kept at the defect, 39 levels moved by 0.05 eV (root mean square; 4% of that gap), and 81 formation energies by 0.06, but 20 others, in which more than five atoms move over 0.5 Å, by 0.18 (15%). At the same structures, 16 r²SCAN levels differed in VASP by 0.04 eV, and 40 formation energies by 0.07 (root mean squares; 3 and 5% of the gap). From each method's conduction edge, 29 levels lay on average 0.57 eV higher in r²SCAN than in the RPA with G₀W₀'s edge, and 0.40 higher in HSE06 (19 and 14% of G₀W₀'s gap). DD-PBE0's and HISS's differed from the RPA's by 2 and 5% of it (root mean squares), though their gaps are 17% wider. Those tests were made before starts that rearrange the film were added at −1. With about twice the starts, that form's energy then stayed within 0.05 eV at 11 of 16 sites, fell at two, by up to 0.7 eV (about half of r²SCAN's gap), and rose at three, by up to 0.5. In cells eight times as large, 20 forms with two electrons trapped beside one H were relaxed again too. Five of the nine whose filled level lay over r²SCAN's conduction edge or within 0.3 eV of it gave them to the band, but none of 11 deeper ones. With their electrons kept, their levels moved by 0.05 eV (root mean square; 3% of r²SCAN's gap). ", "lab_check": "We found no measured thermodynamic level or formation energy of this defect in an amorphous film, so those and their trends with composition are unchecked. In crystalline ZnO, r²SCAN makes H on an O site a shallow donor, as is observed. Five of hydrogen's harmonic wavenumbers in crystalline ZnO and In₂O₃ were 5.3% from measured ones in r²SCAN (root mean square, with the stretches' anharmonicity taken out), which just misses our bar of 5%. This defect's two were 8% low and 5% high. HSE06's gap of amorphous InGaZnO₄ is 21% under measured ones, and DD-PBE0's and HISS's are 8 to 9% over.", "cell": {"atoms": "In42 Ga14 Zn14 O98", "side_Å": 13.01, "film's_density_g/cm³": 6.27}, "site": "cell 1, site 124 (In3), an O that was chosen at random, apart from its cell's others", "that_O_in_the_perfect_film": {"its_metals_(and_how_many_O_each_has)": "In at 2.06 Å (5 O), In at 2.06 Å (5 O), In at 2.17 Å (6 O)", "Bader_charge_e": -1.26, "electron's_potential_energy_over_the_mean_at_O_eV": 0.01, "atoms_within_3.5_Å_xyz": "O 0.00 0.00 0.00; In 1.43 -0.26 -1.46; In -1.78 0.21 -1.03; In 1.19 -0.59 1.71; O 2.75 -0.93 0.14; O 1.59 1.40 2.03; O -0.13 -2.88 -0.89; O -1.38 -1.15 -2.65; O -1.46 2.17 1.96; O 2.64 1.54 -1.18; O -2.88 -1.52 -0.37; Zn -1.65 -2.88 0.22"}, "cell's_gap_eV": {"r²SCAN": 1.2, "HSE06": 2.21, "DD-PBE0": 3.0, "HISS": 3.12, "HSE06, relaxed": 2.32}, "calculated_static_permittivity_in_the_correction": 13.9, "charges": [{"charge": "+1", "starting_structures": "26", "hydrogen_is": "H on metal", "hydrogen": [{"nearest_O_Å": 2.641, "its_metals": "In at 1.82 Å (4 O), In at 1.93 Å (5 O)", "Bader_charge_e": -0.44}], "has_settled_at_another_O_site": {"its_metals_(and_how_many_O_each_has)": "Zn at 1.92 Å (5 O), Zn at 1.93 Å (4 O), Zn at 2.12 Å (5 O), In at 2.15 Å (5 O)", "Bader_charge_e": -1.28, "electron's_potential_energy_over_the_mean_at_O_eV": 0.06}, "from_the_chosen_site_Å": 1.16, "film's_change": {"furthest_move": "O by 2.22 Å", "move_over_0.5_Å": "7 O, 1 In, 2 Zn and 1 Ga", "bonds_broken": "1 In–O, 2 Ga–O and 3 Zn–O", "bonds_made": "4 In–O, 1 Ga–O and 1 Zn–O"}, "atoms_within_3.5_Å_xyz": "H 0.00 0.00 0.00; In -1.77 -0.33 -0.27; In 1.54 -0.97 -0.64; O -1.56 -1.29 1.70; O 2.50 0.94 -0.29; O 1.13 0.13 -2.50; O 1.89 -1.70 1.27; O -2.03 1.11 -1.80; O 0.96 0.67 2.69; In 0.44 -1.32 2.67; O -1.89 -1.90 -1.67; In 1.95 2.01 1.50; O 1.20 -2.58 -1.89", "H's_wavenumbers_cm⁻¹": [1630, 832, 676], "formation_energy_eV": {"r²SCAN": 2.27, "HSE06": 2.11, "DD-PBE0": 2.45, "HISS": 2.44, "HSE06, relaxed": 2.14}, "of_which_the_images'_correction_in_r²SCAN_eV": 0.1, "formation_energy_at_the_chosen_site,_before_it_settles_eV": {"r²SCAN": 2.53, "HSE06": 2.3, "DD-PBE0": 2.63, "HISS": 2.57, "HSE06, relaxed": 2.33}, "to_add_for_a_free_energy_eV": {"note": "Those two gases can't be in equilibrium together. In H₂, water sets a far lower potential for O, which wasn't calculated."}}, {"charge": "0", "starting_structures": "7, of which 4 gave electrons to the conduction band", "hydrogen_is": "H on metal", "hydrogen": [{"nearest_O_Å": 2.744, "its_metals": "Zn at 1.73 Å (3 O), In at 1.90 Å (5 O)", "Bader_charge_e": -0.47}], "trapped_electrons": {"of_the_highest_filled_level": "In with 4 O has 19% (and gains 0.34 e), In with 4 O has 17% (and gains 0.35 e)", "closest_of_those_metals": "In–In at 3.06 Å, against 3.27 in the perfect film"}, "from_the_chosen_site_Å": 1.25, "film's_change": {"furthest_move": "Zn by 0.87 Å", "move_over_0.5_Å": "1 Zn", "bonds_broken": "1 Zn–O"}, "trapped_electrons'_Kohn–Sham_level_eV": {"r²SCAN": -0.63, "HSE06": -1.28, "DD-PBE0": -2.03, "HISS": -1.95, "HSE06, relaxed": -1.26}, "formation_energy_eV": {"r²SCAN": 3.98, "HSE06": 3.85, "DD-PBE0": 3.87, "HISS": 4.13, "HSE06, relaxed": 3.85}}, {"charge": "−1", "starting_structures": "66, of which 34 gave electrons to the conduction band, 3 went to another place or bonding and 6 trapped their charge elsewhere in the film", "hydrogen_is": "H on metal", "hydrogen": [{"nearest_O_Å": 2.657, "its_metals": "Zn at 1.68 Å (3 O), In at 1.83 Å (5 O)", "Bader_charge_e": -0.47}], "trapped_electrons": {"of_the_highest_filled_level": "In with 4 O has 19% (and gains 0.58 e), In with 4 O has 18% (and gains 0.56 e)", "closest_of_those_metals": "In–In at 2.78 Å, against 3.27 in the perfect film"}, "from_the_chosen_site_Å": 1.57, "film's_change": {"furthest_move": "Zn by 0.88 Å", "move_over_0.5_Å": "1 Zn", "bonds_broken": "1 Zn–O"}, "atoms_within_3.5_Å_xyz": "H 0.00 0.00 0.00; Zn -0.92 -1.25 -0.63; In 1.65 0.29 0.74; O 0.43 0.21 2.61; O -0.91 -2.45 0.93; O 0.02 -1.93 -2.10; O 1.64 2.33 0.61; O -2.47 -0.41 -1.48; In -1.32 1.34 -2.35; O -2.67 -0.03 1.43; In -1.29 -1.10 2.54; In 1.42 0.92 -2.56; O 2.14 -1.82 1.26; O 2.93 0.02 -1.06; O -1.21 3.10 0.72", "H's_wavenumbers_cm⁻¹": [1739, 824, 621], "trapped_electrons'_Kohn–Sham_level_eV": {"r²SCAN": -0.45, "HSE06": -1.09, "DD-PBE0": -1.83, "HISS": -1.67, "HSE06, relaxed": -1.14}, "formation_energy_eV": {"r²SCAN": 3.77, "HSE06": 3.31, "DD-PBE0": 2.98, "HISS": 3.14, "HSE06, relaxed": 3.28}, "of_which_the_images'_correction_in_r²SCAN_eV": 0.08, "to_add_for_a_free_energy_eV": {"note": "Those two gases can't be in equilibrium together. In H₂, water sets a far lower potential for O, which wasn't calculated."}}], "level_(+1/−1)_from_the_conduction_edge_eV": {"r²SCAN": 0.75, "HSE06": 0.6, "DD-PBE0": 0.27, "HISS": 0.35, "HSE06, relaxed": 0.57}, "stable_charge_at_the_conduction_edge,_before_any_hop": {"r²SCAN": "+1", "HSE06": "+1", "DD-PBE0": "+1", "HISS": "+1", "HSE06, relaxed": "+1"}, "those_methods_agree_on_it": true, "formation_energy_of_this_site's_vacancy_with_no_H,_before_any_settling_elsewhere,_by_charge_eV": {"+2": {"r²SCAN": 3.06, "HSE06": 3.08, "DD-PBE0": 3.76, "HISS": 3.88}, "0": {"r²SCAN": 2.82, "HSE06": 2.52, "DD-PBE0": 2.54, "HISS": 2.8, "HSE06, relaxed": 2.53}}, "energy_of_filling_it_from_H₂,_for_each_H,_with_electrons_at_the_conduction_edge_eV": {"from charge 0 to +1": {"r²SCAN": -0.29, "HSE06": -0.22, "DD-PBE0": 0.09, "HISS": -0.22, "HSE06, relaxed": -0.2}, "from charge +2 to +1": {"r²SCAN": -0.53, "HSE06": -0.77, "DD-PBE0": -1.13, "HISS": -1.3}}, "notes": ["At charge +1, it settled outside the places or the bonding that were searched, and the values are for where it went."], "note_on_the_runs": "A run of rough relaxations has up to four, with the time of all and the steps of the longest.", "run_times": ["rough r²SCAN relaxations of a search, in our DFT code, 27 runs (168 atoms): 47 to 681 s each on 8 vCPUs (AMD EPYC, Intel Xeon).", "relaxations with a learned potential, and not DFT, 2 runs (168 atoms): 7 to 8 s each on one shared H100.", "rough r²SCAN relaxations of a search, in our DFT code, 29 runs (168 atoms): 144 to 2,807 s each on 4 vCPUs (AMD EPYC, Intel Xeon).", "r²SCAN relaxation and single point, in our DFT code, 5 runs (168 atoms): 276 to 1,740 s each on 8 vCPUs (AMD EPYC, Intel Xeon).", "single points in HSE06, DD-PBE0, HISS, with the search for lower states, in our DFT code, 3 runs (168 atoms): 37 to 53 s each on one H200.", "HSE06 relaxation and single point, in our DFT code, 3 runs (168 atoms): 21 to 28 s each on one H200.", "r²SCAN force constants by finite differences, in our DFT code, 3 runs (168 atoms): 261 to 520 s each on 8 vCPUs (AMD EPYC, Intel Xeon).", "single points in HSE06, DD-PBE0, HISS, with the search for lower states, in our DFT code, 2 runs (168 atoms): 41 to 181 s each on one H100.", "HSE06 relaxation and single point, in our DFT code, 2 runs (168 atoms): 24 to 80 s each on one H100.", "the molecule O₂ in each method, in our DFT code (2 atoms): 46 s on one H200.", "the molecule H₂ in each method, in our DFT code (2 atoms): 46 s on one H200.", "r²SCAN relaxation and single point, in our DFT code (168 atoms): 18 s on one H200.", "single points in r²SCAN, HSE06, DD-PBE0, HISS, with the search for lower states, in our DFT code (168 atoms): 128 s on one H200.", "single points in HSE06, with the search for lower states, in our DFT code (168 atoms): 41 s on one H200."]}